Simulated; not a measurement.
{"formula": "Ti2Mn2Ir2ZnAl", "space_group": "P-4m2", "property": "orbital make-up of the electronic states", "method": {"name": "r²SCAN, with Löwdin's projections of the states", "program": "our DFT code", "known_error": "In our tests on 61 crystals, our DFT code and VASP agreed within 0.05 eV on a centre and 1 point on a share nine times in ten, but another choice of orbitals often changes a share by 10 to 60% of itself, and typically moves a centre by 0.1 eV, or by 0.3 for an early metal's d and 0.7 for a metal's p."}, "notes": ["Our DFT code projects the states on free atoms' orbitals, made orthogonal by Löwdin's method, and our own script averages over energy, so counts and shares are approximate.", "A shell's centre is the mean energy of the middle 80% of its filled states, over all its element's atoms, and its marks are the means around their 10% and 90% points. Its count includes its share of the bonds, so a formally empty shell has one too.", "In our tests against measurement (in arXiv:1505.05245 and arXiv:2007.11150), r²SCAN put the d states of Zn and Cd 1.6 to 3.2 eV too high.", "Energies are from the Fermi level, and states are counted down to −12 eV, or −17 for Ti 3d, Zn 3d and Al 3p. A shell may have gaps between its marks, so its centre is a mean and needn't be a level. Weight in a distant band can pull a mark far out, and the centre too.", "Densities of states are of both spins, and are converged to about 5%, except beside narrow peaks and in dips. Those at the Fermi level are averaged over about 0.1 eV, so beside a steep edge they take in its tail.", "The rest of the states lies in shells that aren't named, such as most elements' outer s, or in no orbital, as between the atoms. Most metals' empty p shells aren't projected on, so their neighbours' counts and shares take in part of that weight.", "These states are calculated without spin–orbit coupling, which would split Ir 5d.", "The remaining notes are on the crystal's structure and ground state.", "r²SCAN can give a metal moments that are too large, or that the real one lacks, and can choose the wrong order."], "values": {"filled_shells": {"Ti 3d": {"electrons_per_atom": 3.0, "centre_eV": -2.3, "lower_mark_eV": -5.1, "upper_mark_eV": -0.3}, "Mn 3d": {"electrons_per_atom": 5.6, "centre_eV": -3.05, "lower_mark_eV": -4.7, "upper_mark_eV": -0.9}, "Ir 5d": {"electrons_per_atom": 8.1, "centre_eV": -3.32, "lower_mark_eV": -5.1, "upper_mark_eV": -1.8}, "Zn 3d": {"electrons_per_atom": 9.9, "centre_eV": -7.33, "lower_mark_eV": -7.5, "upper_mark_eV": -6.7}, "Al 3p": {"electrons_per_atom": 2.7, "centre_eV": -3.64, "lower_mark_eV": -6.3, "upper_mark_eV": -0.8}}, "states_at_the_fermi_level_per_eV_per_atom": 0.68, "mean_states_per_eV_per_atom_in_ranges_from_the_fermi_level": {"−1.5 to 0 eV": 0.6, "−0.3 to 0 eV": 0.74, "0 to 0.3 eV": 0.42, "0 to 1.5 eV": 0.64}, "shares_at_the_fermi_level_percent": {"Ti 3d": 36, "Mn 3d": 32, "Ir 5d": 13, "Al 3p": 6, "the rest": 13}, "states_at_the_fermi_level_per_eV_per_atom_of_its_element": {"Ti 3d": 0.99, "Mn 3d": 0.88, "Ir 5d": 0.34, "Zn 3d": 0.011, "Al 3p": 0.3}}, "structure": {"cell": {"a": 4.408, "c": 5.903}, "sites": [["Ti", "1a", 0, 0, 0], ["Ti", "1c", 0.5, 0.5, 0.5], ["Mn", "2g", 0, 0.5, 0.2431], ["Ir", "2g", 0, 0.5, 0.7433], ["Zn", "1b", 0.5, 0.5, 0], ["Al", "1d", 0, 0, 0.5]], "relaxed_in": "r²SCAN", "starting_structure": "a calculated one from the Open Quantum Materials Database"}, "ground_state": {"method": "r²SCAN", "program": "our DFT code", "energy_above_hull_meV_per_atom": 27, "magnetic_order": "antiferromagnetic"}, "notes_on_the_results": {"notes": ["Within 1.5 eV of the Fermi level the density of states, per eV and atom and averaged over about 0.1 eV, is highest (1.13) at +0.65 eV. It stays above half of that from +0.43 to +0.93 eV. Within 1.5 eV of the Fermi level it is lowest (0.15) at +0.30 eV."]}, "run_times": {"this_property": ["Our DFT code, r²SCAN single point with density of states (16 atoms, 7×7×7 k-mesh, 12×12×12 k-mesh for the density of states, spin-polarised): 2.2 min on 16 vCPUs (AMD EPYC)."]}}